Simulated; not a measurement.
{"conductor": "Nb (bcc)", "space_group": "Im-3m (229)", "shape": "a free-standing (110) film", "atoms_in_the_bare_cut's_repeat": "Nb13", "nominal_thickness_nm_at_r²SCAN's_lattice": 3.05, "series": ["The (110) films of Nb (bcc)", "Conductors' bare films of about 3 nm in thickness"], "about": "The ballistic conductance counts the channels that are open along the current, with the atoms at rest. It's the most that this perfect periodic structure could pass, with ideal contacts, and isn't a resistivity: a real line conducts far less once it's longer than a mean free path, and roughness can scatter its surface's states most.", "method": "Plane-wave PAW DFT in VASP, in r²SCAN, PBEsol, RPBE and PBEsol+SOC, at 450 eV, with the datasets Nb_pv, about 15 Å of vacuum and no dipole correction. The structure is r²SCAN's, and in PBEsol and RPBE it's scaled evenly to that method's own bulk volume, without being relaxed again. PBEsol+SOC adds spin–orbit coupling to PBEsol's converged potential, without further self-consistency. The self-consistent run, which gives the work function, has a Gaussian smearing of 0.06 eV, and k-points that span 60 Å or more. In its fixed potential we took the bands and their slopes at 280 k-points in r²SCAN. Our own script then continued each level linearly across its cell of that mesh, found the chemical potential at 300 K, and averaged the number of open channels over the electrons' energies. The bulk's values are calculated likewise, along the same direction. The nominal thickness is that of a layer that holds the conductor's atoms at the bulk's mean volume for an atom. The excess energy is at 0 K, over as much of the bulk crystal as its atoms make. 1 fΩ m² is 10⁻¹⁵ Ω m², and one quantum is 77.5 µS.", "structure_found_by": "It's a flat cut through the crystal. It keeps r²SCAN's bulk lattice along its plane, in the shortest repeat. PBEsol relaxed all its atoms, both as cut and from a shaken start with no symmetry. The shaken one ended no lower, to within 6 meV, so r²SCAN then relaxed the other. Longer repeats and other packings weren't searched, so it needn't be the lowest form, and a real film might reconstruct or break up. r²SCAN's relaxation has 0.1 eV of smearing, and k-points that span 40 Å or more. With those it also tried a start with parallel moments and one with mixed signs. No moment of 0.1 μB stayed that lowers the cell by 3 meV, so the final runs start with no spin.", "tests": "Our sums gave free electrons' exact conductance within 1% in one, two and three dimensions, but they can miscount at a node or a small gap, usually upwards, unless the mesh there is very fine. Several metals' bulk conductances are within about 1% of those that a second code, our DFT code, gave by another method, and CoSi's and CuAl2's within 3%. A finer mesh moved most tested bulks' by at most about 1%. In seven films, of Cu, Ru, Mo, NiAl, MoP, CoSi and NbAs, a cutoff of 600 eV, 5 Å more vacuum, denser k-points or a finer mesh for the bands moved r²SCAN's conductance by at most 1.1%, its excess energy by 0.4% and its work function by 0.03 eV (0.7%). ", "lab_check": "The conductance hasn't been checked against measurements. The work functions missed our check, on 24 clean faces of ten elements, in films of 1.5 nm or more, against Derry, Kern and Worth's recommended values (as arXiv:1902.07811 quotes them). On average r²SCAN's were 0.28 eV (5.9%) off, PBEsol's 0.20 eV (4.2%) and RPBE's 0.41 eV (8.7%), mostly too low, where our mark was 5%. Their changes between faces were 38 to 43% off, against a mark of 35%, though about 89% had the right sign.", "results": {"r²SCAN": {"ballistic_conductance_along": {"[1-1-1]": {"in_quanta_of_2e2_over_h_per_nm_of_width": 58.3, "per_area_of_the_cross_section_per_fOhm_m2": 1.48, "the_bulk's_per_fOhm_m2": 1.85, "over_the_bulk's": 0.801, "quanta_with_the_chemical_potential_shifted_by_eV": {"-0.2": 62.4, "-0.1": 62.0, "+0.1": 53.9, "+0.2": 51.1}, "conductivity_over_the_bulk's_if_all_states_had_one_lifetime": 0.666}, "[001]": {"in_quanta_of_2e2_over_h_per_nm_of_width": 67.9, "per_area_of_the_cross_section_per_fOhm_m2": 1.72, "the_bulk's_per_fOhm_m2": 1.91, "over_the_bulk's": 0.903, "quanta_with_the_chemical_potential_shifted_by_eV": {"-0.2": 73.2, "-0.1": 71.8, "+0.1": 63.3, "+0.2": 59.1}, "conductivity_over_the_bulk's_if_all_states_had_one_lifetime": 0.822}}, "density_of_states_at_the_chemical_potential_per_eV_and_atom_of_the_conductor": 1.4, "the_bulk's_density_of_states": 1.43, "work_function_eV": 4.57, "excess_energy_eV_per_atom": 0.164, "excess_energy_per_nominal_surface_J_m2": 2.2}, "PBEsol": {"lengths_scaled_by": 0.9894, "ballistic_conductance_along": {"[1-1-1]": {"in_quanta_of_2e2_over_h_per_nm_of_width": 58.7, "per_area_of_the_cross_section_per_fOhm_m2": 1.51, "the_bulk's_per_fOhm_m2": 1.92, "over_the_bulk's": 0.785, "quanta_with_the_chemical_potential_shifted_by_eV": {"-0.2": 64.1, "-0.1": 63.6, "+0.1": 55.6, "+0.2": 52.1}, "conductivity_over_the_bulk's_if_all_states_had_one_lifetime": 0.659}, "[001]": {"in_quanta_of_2e2_over_h_per_nm_of_width": 68.3, "per_area_of_the_cross_section_per_fOhm_m2": 1.75, "the_bulk's_per_fOhm_m2": 1.98, "over_the_bulk's": 0.887, "quanta_with_the_chemical_potential_shifted_by_eV": {"-0.2": 75.2, "-0.1": 73.7, "+0.1": 64.3, "+0.2": 58.9}, "conductivity_over_the_bulk's_if_all_states_had_one_lifetime": 0.811}}, "density_of_states_at_the_chemical_potential_per_eV_and_atom_of_the_conductor": 1.4, "the_bulk's_density_of_states": 1.44, "work_function_eV": 4.61, "excess_energy_eV_per_atom": 0.168, "excess_energy_per_nominal_surface_J_m2": 2.3}, "RPBE": {"lengths_scaled_by": 1.0061, "ballistic_conductance_along": {"[1-1-1]": {"in_quanta_of_2e2_over_h_per_nm_of_width": 58.2, "per_area_of_the_cross_section_per_fOhm_m2": 1.47, "the_bulk's_per_fOhm_m2": 1.84, "over_the_bulk's": 0.799, "quanta_with_the_chemical_potential_shifted_by_eV": {"-0.2": 62.3, "-0.1": 62.2, "+0.1": 54.0, "+0.2": 50.0}, "conductivity_over_the_bulk's_if_all_states_had_one_lifetime": 0.666}, "[001]": {"in_quanta_of_2e2_over_h_per_nm_of_width": 67.5, "per_area_of_the_cross_section_per_fOhm_m2": 1.7, "the_bulk's_per_fOhm_m2": 1.89, "over_the_bulk's": 0.9, "quanta_with_the_chemical_potential_shifted_by_eV": {"-0.2": 72.9, "-0.1": 72.2, "+0.1": 62.6, "+0.2": 57.5}, "conductivity_over_the_bulk's_if_all_states_had_one_lifetime": 0.821}}, "density_of_states_at_the_chemical_potential_per_eV_and_atom_of_the_conductor": 1.51, "the_bulk's_density_of_states": 1.55, "work_function_eV": 4.36, "excess_energy_eV_per_atom": 0.146, "excess_energy_per_nominal_surface_J_m2": 1.92}, "PBEsol+SOC": {"lengths_scaled_by": 0.9894, "ballistic_conductance_along": {"[1-1-1]": {"in_quanta_of_2e2_over_h_per_nm_of_width": 57.9, "per_area_of_the_cross_section_per_fOhm_m2": 1.49, "the_bulk's_per_fOhm_m2": 1.92, "over_the_bulk's": 0.775, "quanta_with_the_chemical_potential_shifted_by_eV": {"-0.2": 63.5, "-0.1": 63.0, "+0.1": 54.8, "+0.2": 51.1}, "conductivity_over_the_bulk's_if_all_states_had_one_lifetime": 0.649}, "[001]": {"in_quanta_of_2e2_over_h_per_nm_of_width": 68.1, "per_area_of_the_cross_section_per_fOhm_m2": 1.75, "the_bulk's_per_fOhm_m2": 1.97, "over_the_bulk's": 0.884, "quanta_with_the_chemical_potential_shifted_by_eV": {"-0.2": 74.8, "-0.1": 73.6, "+0.1": 64.2, "+0.2": 58.5}, "conductivity_over_the_bulk's_if_all_states_had_one_lifetime": 0.805}}, "density_of_states_at_the_chemical_potential_per_eV_and_atom_of_the_conductor": 1.4, "the_bulk's_density_of_states": 1.45}}, "agreement_on_the_conductance_per_area": {"[1-1-1]": {"range_across_methods_as_percent_of_their_mean": 3, "it_is": "below the bulk's in every method"}, "[001]": {"range_across_methods_as_percent_of_their_mean": 3, "it_is": "below the bulk's in every method"}}, "inside_the_film": {"about": "In r²SCAN. The shares of the conductance along [1-1-1] weigh each state by its projections on the atoms' spheres, which favour d orbitals.", "layers": 13, "spacings_of_the_top_layers_in_the_bulk_and_here_A": [[2.347, 2.242], [2.348, 2.351], [2.347, 2.335]], "percent_of_the_conductance_by_layer_from_the_top": [["Nb", 7.6], ["Nb", 6.1], ["Nb", 7.8], ["Nb", 8.0], ["Nb", 8.2], ["Nb", 8.3], ["Nb", 8.1], ["Nb", 8.3], ["Nb", 8.2], ["Nb", 8.0], ["Nb", 7.8], ["Nb", 6.1], ["Nb", 7.6]]}, "structure_in_r²SCAN": {"repeat_A": [[2.8751, 0.0, 0.0], [-0.9584, 2.7107, 0.0]], "currents'_directions": {"[1-1-1]": [1.0, 0.0, 0.0], "[001]": [0.577, 0.816, 0.0]}, "atoms_A": [["Nb", 0.0, 0.0, 7.64], ["Nb", 0.958, 1.355, 9.882], ["Nb", 0.0, 0.0, 12.232], ["Nb", 0.958, 1.355, 14.567], ["Nb", 0.0, 0.0, 16.905], ["Nb", 0.958, 1.355, 19.256], ["Nb", 0.0, 0.0, 21.6], ["Nb", 0.958, 1.355, 23.944], ["Nb", 0.0, 0.0, 26.295], ["Nb", 0.958, 1.355, 28.633], ["Nb", 0.0, 0.0, 30.968], ["Nb", 0.958, 1.355, 33.318], ["Nb", 0.0, 0.0, 35.56]]}, "run_times": ["r²SCAN relaxation of a bulk crystal, in VASP, 2 runs (1 atoms): 17 to 34 s each on 16 vCPUs (AMD EPYC).", "r²SCAN bands of a bulk crystal, in VASP (1 atoms): 292 s on 16 vCPUs (Intel Xeon).", "PBEsol relaxation of a bulk crystal, in VASP, 2 runs (1 atoms): 4 to 11 s each on 16 vCPUs (AMD EPYC).", "PBEsol bands of a bulk crystal, in VASP (1 atoms): 96 s on 16 vCPUs (AMD EPYC).", "RPBE relaxation of a bulk crystal, in VASP, 2 runs (1 atoms): 6 to 15 s each on 16 vCPUs (AMD EPYC, Intel Xeon).", "RPBE bands of a bulk crystal, in VASP (1 atoms): 129 s on 16 vCPUs (AMD EPYC).", "PBEsol bands with spin–orbit coupling of a bulk crystal, in VASP (1 atoms): 426 s on 16 vCPUs (AMD EPYC).", "PBEsol relaxation of a film, in VASP, 2 runs (13 atoms): 2,306 to 3,223 s each on 16 vCPUs (AMD EPYC, Intel Xeon).", "r²SCAN relaxation of a film, in VASP (13 atoms): 8,788 s on 16 vCPUs (Intel Xeon).", "r²SCAN single point of a film, in VASP, 2 runs (13 atoms): 6,957 to 14,583 s each on 16 vCPUs (Intel Xeon).", "r²SCAN bands of a film, in VASP (13 atoms): 6,632 s on 16 vCPUs (Intel Xeon).", "r²SCAN single point of a bulk crystal, in VASP (1 atoms): 78 s on 16 vCPUs (AMD EPYC).", "PBEsol bands of a film, in VASP (13 atoms): 2,054 s on 16 vCPUs (AMD EPYC).", "PBEsol single point of a bulk crystal, in VASP (1 atoms): 40 s on 16 vCPUs (Intel Xeon).", "RPBE bands of a film, in VASP (13 atoms): 2,207 s on 16 vCPUs (AMD EPYC).", "RPBE single point of a bulk crystal, in VASP (1 atoms): 26 s on 16 vCPUs (AMD EPYC).", "PBEsol bands with spin–orbit coupling of a film, in VASP (13 atoms): 6,701 s on 16 vCPUs (Intel Xeon)."]}